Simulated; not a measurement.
{"formula": "Tb2O3", "space_group": "P-3m1", "property": "band gap", "method": {"name": "HSE06, without phonons or spin–orbit coupling", "program": "our DFT code", "known_error": "In our tests on crystals other than halides to which it gave 4 to 6 eV, HSE06 missed 14 measured band gaps by 0.4 eV on average, nearly always too narrow, and 28 edges of absorption by as much, either way."}, "notes": ["Real 4f levels can lie within the gap, and absorb light below it.", "The remaining notes are on the crystal's structure and ground state.", "Tb is calculated as trivalent, with its 4f electrons held in the core, so their moment and levels are left out. Its PAW file is pslibrary's, regenerated with an added f projector that was set by agreement with VASP."], "caution": "The crystal's structure or ground state is in some doubt; see the notes after the results.", "structure": {"cell": {"a": 3.684, "c": 5.837}, "sites": [["Tb", "2d", "1/3", "2/3", 0.2489], ["O", "1a", 0, 0, 0], ["O", "2d", "1/3", "2/3", 0.6459]], "relaxed_in": "r²SCAN", "starting_structure": "a calculated one from the Open Quantum Materials Database"}, "values": {"band_gap_eV": 5.66, "gap_type": "indirect", "valence_top_at": "Γ", "conduction_bottom_at": "K", "least_direct_gap_eV": 5.96, "least_direct_gap_at": "Γ"}, "measured": ["Measured on Tb2O3 (Ia-3): band gap 3.7 eV.", "Measured on Tb2O3 (Ia-3): band gap 3.8 eV."], "ground_state": {"method": "r²SCAN", "program": "our DFT code", "energy_above_hull_meV_per_atom": 37, "band_gap_eV": 4.63, "magnetic_order_without_4f_moments": "none"}, "notes_on_the_results": {"notes": ["The remaining notes are on the crystal's structure and ground state.", "The crystal lies 37 meV per atom above another structure of this formula, a measured one (COD 1537837) in space group Ia-3.", "Tb's filled 4f level can really lie above the anions' bands, and narrow the gap greatly. Tb₂O₃'s measured optical gap is 3.8 eV (quoted by Gillen et al., arXiv:1208.0503), while in our test HSE06 gave 5.1 with Tb's 4f shell frozen."]}, "run_times": {"this_property": ["Our DFT code, HSE06 single point with band energies (5 atoms, 100 k-points, bands at 4 k-points): 23 s on 16 vCPUs (AMD EPYC)."]}}